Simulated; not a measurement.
{"formula": "MoRuRhPt", "space_group": "Pmmm", "property": "Mössbauer parameters", "of": {"nucleus": "99Ru"}, "method": {"name": "r²SCAN", "program": "dft", "known_error": "In our tests its isomer shifts missed 11 measured ones by 0.06 mm/s on average, of a range of 1.9."}, "notes": ["The parameters are for atoms at rest. Velocities are for the γ ray of 89.4 keV. The coupling is eQVzz, for the excited level's tabulated quadrupole moment Q of +231 mb (Stone, IAEA, INDC(NDS)-0833, 2021).", "The isomer shift is against Ru metal, from the density at the nucleus by a straight line that is fitted to the measured shifts of 11 sites. Four of those are complex ions, which we calculated in salts of our own choice. We haven't compared this nucleus's calculated couplings with measured ones.", "Spin–orbit coupling is left out, which can move the gradients at and beside Pt. In our tests it moved some heavy elements' by next to nothing, and Bi's in Bi₂Se₃ by over half."], "structure": {"cell": {"a": 3.777, "b": 3.84, "c": 3.96}, "sites": [["Mo", "1a", 0, 0, 0], ["Ru", "1f", 0.5, 0.5, 0], ["Rh", "1d", 0.5, 0, 0.5], ["Pt", "1g", 0, 0.5, 0.5]], "relaxed_in": "r²SCAN", "starting_structure": "a calculated one from the Alexandria database"}, "values": {"sites": {"Ru": {"isomer_shift_mm_per_s": -0.14, "quadrupole_coupling_mm_per_s": -0.1, "Vzz_1e21_V_per_m2": -1.31, "asymmetry": 0.42, "Vzz_axis": "along c"}}}, "ground_state": {"method": "r²SCAN", "program": "dft", "energy_above_hull_meV_per_atom": 77, "magnetic_order": "none"}, "notes_on_the_results": {"notes": ["By Löwdin's projections, Ru's d orbitals hold 7.27 electrons, and dxy + dx²−y² − (dxz + dyz)/2 − dz² is +0.02, with z along the axis of Vzz. These counts move charge from anions to cations, so they compare only between sites with like neighbours, and to about 0.03 electron. A positive imbalance makes Vzz more positive, but uneven p orbitals, which aren't counted, often outweigh it."]}, "run_times": {"this_property": ["r²SCAN single point with electric field gradients, 2 runs (4 atoms): 26 s (6,720 k-points) and 61 s (16,800 k-points) on 16 vCPUs (Intel Xeon).", "r²SCAN single point (4 atoms, 4,050 k-points): 30 s on 4 vCPUs (AMD EPYC).", "Together these used 25 vCPU-minutes."]}}